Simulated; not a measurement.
{"formula": "Ca2AcUS6", "space_group": "R3", "property": "magnetic ground state among collinear orders", "method": {"name": "r²SCAN+rVV10", "program": "dft", "known_error": "On compounds of Ce, Yb and the actinides in our tests, it told rightly whether a magnet has a net moment or is an antiferromagnet in 29 of 41, and gave moments to 30 of 43 that have no magnetic order."}, "notes": ["The moments are spins alone, and a site's is that within a sphere whose radius is about 0.4 of its atom's shortest bond.", "A label such as S1 counts that element's sites, in the structure's order.", "The values with spin–orbit coupling rest on a further run, with no atom moved and the spins started along c. All the others leave it out. A small change in an actinide's spin doesn't show that the coupling matters little.", "A partly filled 5f shell has several states in r²SCAN, and a calculation can end in one that is up to 0.1 eV per atom above the lowest, with another gap and another ranking of the magnetic orders.", "The moments on uranium are the spins alone, without the orbital moment, which opposes the spin and is usually as large or larger. The real moments on uranium, and their order, may be quite different, or they may vanish.", "r²SCAN puts the filled 5f levels of uranium too high and the empty ones too low, so the real gap may be much wider than r²SCAN's.", "With spin–orbit coupling a gap in r²SCAN+rVV10 is usually too narrow, so it needn't be nearer the real one than the gap without."], "caution": "Some of these results are doubtful; see the notes after them.", "structure": {"cell": {"a": 7.083, "c": 18.684}, "sites": [["Ca", "3a", 0, 0, 0], ["Ca", "3a", 0, 0, 0.4875], ["Ac", "3a", 0, 0, 0.2061], ["U", "3a", 0, 0, 0.6905], ["S", "9b", 0.0241, 0.73, 0.5992], ["S", "9b", 0.0328, 0.3361, 0.7623]], "relaxed_in": "r²SCAN+rVV10", "starting_structure": "a calculated one from the Alexandria database"}, "values": {"magnetic_order": "antiferromagnetic", "kind_of_order_is_decided_in_this_method": false, "net_moment_μB_per_formula_unit": 0.0, "site_moments_μB": {"U": [1.21, -1.21], "S1": [0.04, -0.04], "S2": [0.04, -0.04]}, "with_spin_orbit": {"sizes_of_spin_moments_μB": {"U": 1.1}}, "without_it_on_the_same_k_points": {"sizes_of_spin_moments_μB": {"U": 1.21}}, "list_of_orders": [{"order": "the ground state's order (spins opposed in none of the U–U pairs at 7.08 Å and all at 7.45 Å)", "energy_meV_per_magnetic_atom": -0.6}, {"order": "spins opposed in 2/3 of the U–U pairs at 7.08 Å and 1/3 at 7.45 Å", "energy_meV_per_magnetic_atom": -0.5}, {"order": "spins opposed in 2/3 of the U–U pairs at 7.08 Å and 2/3 at 7.45 Å", "energy_meV_per_magnetic_atom": 0.0}, {"order": "parallel spins", "energy_meV_per_magnetic_atom": 0}]}, "ground_state": {"method": "r²SCAN+rVV10", "program": "dft", "energy_above_hull_meV_per_atom": 112}, "notes_on_the_results": {"notes": ["By their coarse meshes of k-points, the list's energies can be several meV off.", "The magnetic order is undecided, since the lowest states are too close to rank with confidence. One of them has a net moment of 1.0 μB per formula unit, and the values are for another. Spins are parallel out to 7.08 Å, and opposed in all of the U–U pairs at 7.45 Å and in all at 10.28 Å. The spins form alternating (001) layers, 6.2 Å apart. With its spins parallel, the net moment is 1.00 μB per formula unit, which counts the spin outside the spheres too. The spins lie 7.1 Å or more apart and hardly couple, so they would be paramagnetic at all but the lowest temperatures.", "This is the lowest state found from five collinear starts. The list's distances and energies, per U, are from rougher runs with fewer k-points, on the structure relaxed from parallel spins. With the full k-points, and relaxed only where that promised a gain, this state lies 0.4 meV per U below parallel spins. Relaxing this order promised next to no gain, so its structure is the one to which the parallel start relaxed. The gap depends on the order: in r²SCAN+rVV10 and on the same k-points, another state, with a net moment of 1.0 μB per formula unit, has a gap that is 0.05 eV narrower. The list leaves out the state without moments, which lies at +666."]}}